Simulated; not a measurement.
{"formula": "Na2LiTlF6", "space_group": "P2_1/c", "property": "relaxed structure and formation energy", "method": {"name": "r²SCAN", "program": "our DFT code", "known_error": "On oxides and halides in our tests, it missed measured formation enthalpies by 0.07 eV per atom and volumes by 1% on average. Its competing phases and elements may have used any of our builds. Put on one zero, their energies agreed within 0.13 meV per atom in nine of ten, but about one magnetic run in fifty ended in another state."}, "notes": ["A learned potential took the relaxation's first steps, and DFT finished it. No distortion of lower symmetry was looked for, except any that an order of spins or orbitals brings, so the crystal may be unstable against one.", "The values with spin–orbit coupling rest on a further run, with no atom moved. All the others leave it out. In our tests on six compounds, our DFT code and VASP differed by 0.01 eV per atom on average in the coupling's effect on the formation energy.", "The hull is built from a list of measured and predicted phases of these elements, in the same method. Most of those were relaxed by a learned potential and then loosely by DFT, which in a few left the potential's cell as it was.", "Without spin–orbit coupling, which lowers free atoms of Tl, Pb, Bi and Po, the cohesive energy is too high.", "A label such as F1 counts that element's sites, in the structure's order.", "The formation energy is relative to bcc Na, bcc Li, hcp Tl and F₂ molecules.", "The gap of a halide in r²SCAN is typically 25 to 35% too narrow, by our tests."], "structure": {"cell": {"a": 5.465, "b": 5.669, "c": 9.528, "beta": 122.05}, "sites": [["Na", "4e", 0.2109, 0.0651, 0.7411], ["Li", "2a", 0, 0, 0], ["Tl", "2d", 0.5, 0, 0.5], ["F", "4e", 0.1198, 0.2073, 0.4358], ["F", "4e", 0.2198, 0.694, 0.4268], ["F", "4e", 0.3796, 0.058, 0.246]], "relaxed_in": "r²SCAN", "before_relaxation": {"source": "a calculated one from the Alexandria database", "space_group": "P2_1/c", "cell": {"a": 5.591, "b": 5.76, "c": 9.781, "beta": 122.22}, "sites": [["Na", "4e", 0.2127, 0.0599, 0.7413], ["Li", "2a", 0, 0, 0], ["Tl", "2d", 0.5, 0, 0.5], ["F", "4e", 0.1245, 0.209, 0.4367], ["F", "4e", 0.2189, 0.6964, 0.4267], ["F", "4e", 0.3812, 0.0585, 0.2493]]}}, "values": {"formation_energy_eV_per_atom": -2.632, "energy_above_hull_meV_per_atom": 28, "cohesive_energy_eV_per_atom": 3.74, "band_gap_eV": 4.19, "gap_is_direct": true, "least_direct_gap_eV": 4.19, "density_g_per_cm3": 4.93, "volume_Å3_per_atom": 12.51, "magnetic_order": "none", "formation_energy_with_spin_orbit_eV_per_atom": -2.619, "band_gap_with_spin_orbit_eV": 4.17, "least_direct_gap_with_spin_orbit_eV": 4.17, "dimensions_of_bonding": 3, "is_polar": false, "nearest_neighbours_Å": {"Li–F": 2.0, "Tl–F": 2.17, "Na–F": 2.28}, "neighbours": {"Na": "7 F at 2.28 to 2.80 Å [1 more F at 3.13 Å]", "Li": "6 F (2 at 2.00, 2 at 2.01 and 2 at 2.18 Å) [LiF₆ octahedron, angles 86 to 94°]", "Tl": "6 F at 2.17 Å [TlF₆ octahedron, angles 86 to 94°]", "F1": "1 Li at 2.00 Å, 1 Tl at 2.17 Å and 3 Na (1 at 2.29, 1 at 2.52 and 1 at 2.80 Å)", "F2": "1 Li at 2.01 Å, 1 Tl at 2.17 Å and 2 Na at 2.28 and 2.44 Å", "F3": "1 Tl at 2.17 Å, 1 Li at 2.18 Å and 2 Na at 2.28 and 2.32 Å"}, "shortest_distances_of_other_pairs_Å": {"Na–Li": 3.14, "Na–Tl": 3.24, "Na–Na": 3.71, "Li–Tl": 3.94}, "lowest_mixture_of_other_formulas": [{"formula": "Na2TlF5", "space_group": "Pnma", "share_of_atoms": 0.8, "formation_energy_eV_per_atom": -2.532, "structure_is_by_analogy": true}, {"formula": "LiF", "space_group": "Fm-3m", "share_of_atoms": 0.2, "formation_energy_eV_per_atom": -3.171, "structure_is_from": "the Materials Project"}], "energy_above_that_mixture_meV_per_atom": 28}, "notes_on_the_results": {"notes": ["Through its 7 F, Na shares a face with 1 Li, edges with 3 Na, 1 Li and 3 Tl, and corners with 4 Na, 2 Li and 1 Tl. Through its 6 F, Li shares faces with 2 Na, edges with 2 Na, and corners with 4 Na and 6 Tl. Through its 6 F, Tl shares edges with 6 Na, and corners with 2 Na and 6 Li.", "Another structure of this formula, one from the Materials Project in space group Fm-3m, lies 113 meV per atom above the crystal.", "No moments survive from a start with parallel spins.", "The band gap is direct, at Γ."]}, "run_times": {"relaxation_and_ground_state": ["The learned potential PET-MAD, first guess at the structure, which DFT may not use (20 atoms): 20 s on 4 vCPUs (AMD EPYC).", "Our DFT code, r²SCAN single point, 2 runs (20 atoms): 10 s (24 k-points) and 19 s (36 k-points, spin-polarised) on 4 vCPUs (Intel Xeon).", "Our DFT code, r²SCAN single point (20 atoms, 168 k-points): 15 s on 16 vCPUs (Intel Xeon).", "Our DFT code, r²SCAN relaxation (20 atoms, 36 k-points, 4 steps): 9 s on 16 vCPUs (Intel Xeon).", "Our DFT code, r²SCAN single point with band energies (20 atoms, 36 k-points, bands at 97 k-points): 8 s on 16 vCPUs (Intel Xeon).", "Our DFT code, r²SCAN single point with band energies (20 atoms, 36 k-points, bands at 10 k-points): 15 s on 4 vCPUs (Intel Xeon).", "Our DFT code, r²SCAN+SOC single point with band energies (20 atoms, 24 k-points, bands at 12 k-points): 17 s on 16 vCPUs (Intel Xeon).", "Together these used 17 vCPU-minutes."]}}